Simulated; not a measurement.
{"title": "On fluorinated α-Al₂O₃(0001), with 15.3 F per nm², one Al atom takes 3 I in exchange for the surface's halide", "sort": "ligand exchange", "process": "A model of a step in thermal atomic layer etching. Materials and reagents are varied systematically, so this pair needn't be a known or workable etch.", "surface": "fluorinated α-Al₂O₃(0001), with 15.3 F per nm². The reacting atom is one of the top Al atoms, chosen for its bonds to F. It starts with 3 O and 3 F as neighbours, of which no F is terminal.", "notation": "Each energy is that of its equation's right side less the left, so it's negative where energy is released. What isn't in square brackets is a gas.", "series": [{"series": "On fluorides and fluorinated surfaces, a metal atom takes 3 I in exchange for the surface's halide", "what_changes": "the surface", "here": "fluorinated α-Al₂O₃(0001), with 15.3 F per nm²"}, {"series": "On surfaces of Al₂O₃ that end in a halide, a metal atom takes 3 I in exchange for the surface's halide", "what_changes": "the face or the site", "here": "fluorinated α-Al₂O₃(0001), with 15.3 F per nm²"}, {"series": "On fluorinated α-Al₂O₃(0001), with 15.3 F per nm², one Al atom takes 3 of an anionic ligand in exchange for the surface's halide", "what_changes": "the ligand", "here": "I"}, {"series": "On fluorinated α-Al₂O₃(0001), with 15.3 F per nm², one Al atom takes one I after another", "what_changes": "their number", "here": 3}, {"series": "On fluorides and fluorinated surfaces, a metal atom takes as many I as its valence", "what_changes": "the surface", "here": "fluorinated α-Al₂O₃(0001), with 15.3 F per nm²"}], "method": {"slab": "The slab was cut from the bulk crystal, with 4 Al–O₃–Al layers, of which the lowest is held. Each outer Al and its three O were replaced by three F. Its back has the same ending, which is held too. For this record DFT relaxed all but the 28 held atoms of the slab's 126 (Al₄₂O₄₂F₄₂), in a periodic cell of 12.58 by 12.58 Å at 120° (1.37 nm²) that is 25 Å high.", "dft": "Plane-wave PAW DFT in our DFT code, with a cutoff of 570 eV (around which the plane waves fade out), the Γ point alone, Gaussian smearing of 0.02 eV and a dipole correction. Each gas is one molecule in a box, at the same cutoff. Structures were converged on r²SCAN+rVV10's own forces, to 0.03 eV/Å unless a doubt says otherwise, by our optimiser, in which a learned potential only chooses the next point. Each energy is then a single point with a search for lower electronic states, magnetic ones included. The values in HSE06-D3(BJ), rev-vdW-DF2, RPBE and ωB97M-V are such single points on r²SCAN+rVV10's structures, and not those methods' own minima or saddles. RPBE has no dispersion term, so can put a state that dispersion binds, as it does a large adsorbed molecule, far too high.", "search": "Each changed surface was searched with the potential PET-MAD-S 1.6, learned from r²SCAN without spin, with D3(BJ) added, in 432 to 480 relaxations from random starts, short hot dynamics, ligands placed anew and hops of anions. Only forms in which every ligand is whole and bonded to the reacting atom, and no other metal atom has moved by over 1.6 Å, were counted. Those counts include a deeper search, from new starts and with more moves of anions, for the surface with 2 I on its Al atom and 2 F fewer, the surface with 3 I on its Al atom and 3 F fewer and the surface without its Al atom and 3 F. The vacancy was also searched without the limit on moves, which gained 0.1 eV at most. More starts were then made from these states' forms and their relatives' (with other ligands, or more or fewer, on this slab or a like one), and most were first relaxed and ranked with a second learned potential. Such a start led DFT to the given form of [the surface with 2 I on its Al atom and 2 F fewer] and [the surface with 3 I on its Al atom and 3 F fewer]. This record's counts and times leave out that ranking, and the starts that weren't kept. Molecules' shapes and spins were searched with the learned potential OrbMol-v2. DFT relaxed the lowest one or few of each, and its own lowest is given. A lower form may exist."}, "known_errors": ["This sort missed our check against the temperatures at which chlorosilanes and TiCl₄ begin to etch fluoride powders, which tests only an order. Over 17 cases, the energy of an atom's whole removal from one flat face in r²SCAN+rVV10 put 28 of 38 like pairs (74%) in the measured order, where the mark was 75% and chance gives 50%. Those cases rest on seven slabs, and no other ligand or sort of surface was tested.", "A search with twice the effort and another seed led DFT to a form of one of the changed surfaces over 0.1 eV lower in 11 of 46 repeated cases (by up to 1.33 eV). Those repeats were made without any deeper search. On halides, slabs with 1.5 to 2.1 times the atoms changed 12 cases' energies by 0.076 eV on average (2.1% of their mean size), and by at most 0.22. VASP, on the same structures and where it found the same total moments, changed 26 cases' energies by 0.035 eV on average (1.3% of their mean size), and by at most 0.18. A finer k-mesh changed 24 cases' energies by 0.007 eV on average (0.2% of their mean size), and by at most 0.08.", "With two or more ligands on the atom, one search alone can miss a far lower form. ", "Molecules and crystals passed our check of the changes between like cases, against measured or tabulated enthalpies, which include the vibrations that these energies lack. r²SCAN+rVV10's mean errors, with their shares of the enthalpies' mean size, were 0.17 eV (5%) for 19 sublimations of halides, 0.10 eV (9%) for 13 gaseous dimers and adducts, 0.31 eV (33%) for 9 gas reactions that each exchange two to four F for Cl (half of it from InF₃ alone) and 0.33 eV (35%) for 4 reactions that form gaseous acetylacetonates. In the first two groups its values mostly lie above the enthalpies. On r²SCAN+rVV10's structures the four shares were 4, 8, 50 and 52% in HSE06-D3(BJ); 11, 10, 39 and 46% in rev-vdW-DF2; 43, 42, 41 and 53% in RPBE; 4, 5, 35 and 24% in ωB97M-V.", "Energies are electronic ones, extrapolated to no smearing, with no zero-point, thermal or entropy terms and no spin–orbit coupling. They hold for this slab and coverage, and the slab's size wasn't varied for this case.", "These are differences between minima. No barrier was calculated, nor any decomposition of the ligands, and each gas is the one written molecule, though some would condense or form larger ones."], "doubts": ["Its metal atoms are sixfold, under a closed layer of bridging F, so it's probably far less reactive than a rough fluorinated surface."], "values": [{"quantity": "energy to take up the last ligand from its acid", "definition": "[the surface with 2 I on its Al atom and 2 F fewer] + HI → [the surface with 3 I on its Al atom and 3 F fewer] + HF", "eV": {"r²SCAN+rVV10": 1.35, "HSE06-D3(BJ)": 0.98, "rev-vdW-DF2": 1.21, "RPBE": 1.09, "ωB97M-V": 1.28}, "agreement": "The 4 methods with dispersion agree on the sign, and span 0.37 eV, or 27% of r²SCAN+rVV10's value. RPBE, without dispersion, has the same sign as r²SCAN+rVV10."}, {"quantity": "energy for the atom to leave with its ligands", "definition": "[the surface with 3 I on its Al atom and 3 F fewer] → [the surface without its Al atom and 3 F] + AlI₃", "eV": {"r²SCAN+rVV10": 0.99, "HSE06-D3(BJ)": 1.26, "rev-vdW-DF2": 0.71, "ωB97M-V": 1.1}}, {"quantity": "energy for the atom to leave as its plain halide", "definition": "[the starting surface] → [the surface without its Al atom and 3 F] + AlF₃", "eV": {"r²SCAN+rVV10": 4.86, "HSE06-D3(BJ)": 4.6, "rev-vdW-DF2": 4.01, "RPBE": 2.45, "ωB97M-V": 4.67}, "agreement": "The 4 methods with dispersion agree on the sign, and span 0.85 eV, or 17% of r²SCAN+rVV10's value. RPBE, without dispersion, has the same sign as r²SCAN+rVV10."}, {"quantity": "energy of the whole removal from this site", "definition": "[the starting surface] + 3 HI → [the surface without its Al atom and 3 F] + AlI₃ + 3 HF", "eV": {"r²SCAN+rVV10": 5.81, "HSE06-D3(BJ)": 5.16, "rev-vdW-DF2": 5.02, "RPBE": 3.27, "ωB97M-V": 5.64}, "agreement": "The 4 methods with dispersion agree on the sign, and span 0.79 eV, or 14% of r²SCAN+rVV10's value. RPBE, without dispersion, has the same sign as r²SCAN+rVV10."}, {"quantity": "dimerisation energy of the product", "definition": "2 AlI₃ → (AlI₃)₂", "eV": {"r²SCAN+rVV10": -1.13, "HSE06-D3(BJ)": -1.3, "rev-vdW-DF2": -1.01, "RPBE": -0.63, "ωB97M-V": -1.14}, "agreement": "The 4 methods with dispersion agree on the sign, and span 0.29 eV, or 26% of r²SCAN+rVV10's value. RPBE, without dispersion, has the same sign as r²SCAN+rVV10."}, {"quantity": "energy to take up the last ligand from another reagent", "definition": "[the surface with 2 I on its Al atom and 2 F fewer] + SiI₄ → [the surface with 3 I on its Al atom and 3 F fewer] + SiFI₃", "eV": {"r²SCAN+rVV10": 0.78, "HSE06-D3(BJ)": 0.6, "rev-vdW-DF2": 0.71, "RPBE": 0.6, "ωB97M-V": 0.7}, "agreement": "The 4 methods with dispersion agree on the sign, and span 0.18 eV, or 23% of r²SCAN+rVV10's value. RPBE, without dispersion, has the same sign as r²SCAN+rVV10."}, {"quantity": "energy of the whole removal from this site by that reagent", "definition": "[the starting surface] + 3 SiI₄ → [the surface without its Al atom and 3 F] + AlI₃ + 3 SiFI₃", "eV": {"r²SCAN+rVV10": 4.1, "HSE06-D3(BJ)": 4.04, "rev-vdW-DF2": 3.51, "RPBE": 1.83, "ωB97M-V": 3.91}, "agreement": "The 4 methods with dispersion agree on the sign, and span 0.59 eV, or 14% of r²SCAN+rVV10's value. RPBE, without dispersion, has the same sign as r²SCAN+rVV10."}], "notes": ["With 2 I, 1 of the surface's own O has changed site. That state's energy includes this, on which the methods can differ much.", "With 2 I, the Al atom has moved 2.8 Å from its site, and is already partly removed.", "With 3 I, 1 of the surface's own O has changed site. That state's energy includes this, on which the methods can differ much.", "With 3 I, the Al atom has moved 3.8 Å from its site, and is already partly removed."], "states": {"about": "All of these are r²SCAN+rVV10's, unless a key names another method. An atom's number is its place in the cell, and a bonded neighbour is any atom within about 1.3 times the sum of the covalent radii. A slab's gap and edges are those of the whole thin slab at its k-points, surface states and underside included, so they aren't the material's own. Where a molecule has no bound empty level, its LUMO is a state of its box. The dipole is the whole cell's, and is positive where its positive end is on top. Numbers differ from state to state. Positions are those of the reacting atom, its ligands and their bonded neighbours, or of the atoms around a vacancy, with the vacuum along +z.", "each": [{"state": "the starting surface", "formula": "Al₄₂O₄₂F₄₂", "bonded_neighbours_Å": {"Al104": "F113 1.76, F116 1.76, F120 1.76, O79 1.92, O74 1.92, O73 1.92"}, "bonds_that_tie_it_to_the_surface_Å": {"Al104": [1.76, 1.76, 1.76, 1.92, 1.92, 1.92]}, "bader_charges_e": {"Al104": 2.62}, "gap_eV": {"r²SCAN+rVV10": 7.71, "HSE06-D3(BJ)": 8.7}, "band_edges_from_the_vacuum_eV": {"r²SCAN+rVV10": {"highest_filled": -9.32, "lowest_empty": -1.61}, "HSE06-D3(BJ)": {"highest_filled": -10.19, "lowest_empty": -1.5}}, "dipole_e_Å": -0.04, "positions_Å": "O73 1.11 0.96 10.24; O74 0.28 -1.44 10.24; O79 -1.39 0.48 10.24; Al104 0.00 0.00 11.48; F113 1.52 -0.31 12.31; F116 -1.03 -1.15 12.31; F120 -0.49 1.47 12.31"}, {"state": "the surface with 2 I on its Al atom and 2 F fewer", "formula": "Al₄₂O₄₂I₂F₄₀", "other_starts_relaxed_by_dft_lie_higher_by_eV": [0.44, 0.56, 0.78], "bonded_neighbours_Å": {"Al104": "O74 1.77, F113 1.77, I125 2.46, I126 2.51"}, "bonds_that_tie_it_to_the_surface_Å": {"Al104": [1.77, 1.77]}, "ligands'_bonds_to_metal_atoms_Å": ["I: I125–Al104 2.46", "I: I126–Al104 2.51"], "rise_from_its_starting_place_Å": 1.97, "bader_charges_e": {"Al104": 2.44, "I125": -0.74, "I126": -0.71, "sum over the ligands": -1.45}, "gap_eV": {"r²SCAN+rVV10": 4.85, "HSE06-D3(BJ)": 5.44}, "dipole_e_Å": -0.18}, {"state": "the surface with 3 I on its Al atom and 3 F fewer", "formula": "Al₄₂O₄₂I₃F₃₉", "other_starts_relaxed_by_dft_lie_higher_by_eV": [0.09, 0.09, 0.09, 0.24], "bonded_neighbours_Å": {"Al104": "O74 1.79, I124 2.49, I126 2.49, I125 2.63"}, "bonds_that_tie_it_to_the_surface_Å": {"Al104": [1.79]}, "ligands'_bonds_to_metal_atoms_Å": ["I: I124–Al104 2.49", "I: I125–Al96 2.94, I125–Al104 2.63", "I: I126–Al104 2.49"], "rise_from_its_starting_place_Å": 2.66, "bader_charges_e": {"Al104": 2.33, "I124": -0.74, "I125": -0.72, "I126": -0.74, "sum over the ligands": -2.2}, "gap_eV": {"r²SCAN+rVV10": 4.19, "HSE06-D3(BJ)": 4.77}, "band_edges_from_the_vacuum_eV": {"r²SCAN+rVV10": {"highest_filled": -6.76, "lowest_empty": -2.57}, "HSE06-D3(BJ)": {"highest_filled": -7.19, "lowest_empty": -2.42}}, "dipole_e_Å": -0.55, "positions_Å": "O74 0.44 -3.21 12.42; Al96 -0.89 -2.62 11.31; Al104 0.45 -2.69 14.14; I124 -1.04 -4.11 15.53; I125 -0.69 -0.47 13.30; I126 2.57 -2.11 15.32"}, {"state": "HI", "formula": "HI", "bonded_neighbours_Å": {"H1": "I2 1.61"}, "bader_charges_e": {"H1": -0.06, "I2": 0.06}}, {"state": "HF", "formula": "HF", "bonded_neighbours_Å": {"H1": "F2 0.92"}, "bader_charges_e": {"H1": 0.72, "F2": -0.72}}, {"state": "the surface without its Al atom and 3 F", "formula": "Al₄₁O₄₂F₃₉", "bonded_neighbours_Å": {"O74": "Al96 1.75, Al70 1.79, Al62 1.88", "O79": "Al92 1.75, Al69 1.79, Al62 1.88", "O73": "Al95 1.75, Al67 1.79, Al62 1.88", "Al96": "O74 1.75, O78 1.82, O83 1.86, F112 1.85, F118 1.86", "Al92": "O79 1.75, O76 1.82, O82 1.86, F106 1.85, F116 1.86", "Al95": "O73 1.75, O81 1.82, O88 1.86, F115 1.85, F111 1.86", "F116": "Al103 1.78, Al92 1.86", "F111": "Al99 1.78, Al95 1.86"}, "gap_eV": {"r²SCAN+rVV10": 6.72, "HSE06-D3(BJ)": 7.78}, "dipole_e_Å": 0.28, "positions_Å": "O73 7.45 11.89 10.23; O74 6.58 9.39 10.23; O79 4.84 11.39 10.23; Al92 4.46 12.93 10.98; Al95 8.96 11.46 10.98; Al96 5.44 8.29 10.98; F111 8.82 12.80 12.26; F116 3.37 12.13 12.26"}, {"state": "AlI₃", "formula": "AlI₃", "bonded_neighbours_Å": {"Al1": "I3 2.45, I2 2.45, I4 2.45"}, "bader_charges_e": {"Al1": 2.18, "I2": -0.73, "I3": -0.73, "I4": -0.73}, "homo_lumo_gap_eV": {"r²SCAN+rVV10": 4.54, "HSE06-D3(BJ)": 5.02}, "positions_Å": "Al1 8.17 7.97 7.52; I2 6.05 7.18 6.57; I3 8.52 7.92 9.95; I4 9.94 8.81 6.05"}, {"state": "AlF₃", "formula": "AlF₃", "bonded_neighbours_Å": {"Al1": "F4 1.63, F3 1.63, F2 1.63"}, "bader_charges_e": {"Al1": 2.6, "F4": -0.87}}, {"state": "(AlI₃)₂", "formula": "Al₂I₆", "bonded_neighbours_Å": {"Al1": "I3 2.47, I4 2.47, I2 2.67, I6 2.67", "Al5": "I8 2.47, I7 2.47, I6 2.67, I2 2.67"}, "bader_charges_e": {"Al1": 2.21, "Al5": 2.21, "I8": -0.73}}, {"state": "SiI₄", "formula": "SiI₄", "bonded_neighbours_Å": {"Si1": "I5 2.44, I3 2.44, I2 2.44, I4 2.44"}, "bader_charges_e": {"Si1": 2.04, "I5": -0.51}}, {"state": "SiFI₃", "formula": "SiI₃F", "bonded_neighbours_Å": {"Si1": "F2 1.58, I5 2.42, I3 2.42, I4 2.42"}, "bader_charges_e": {"Si1": 2.5, "F2": -0.87}}]}, "run_times": ["r²SCAN+rVV10 relaxation in our DFT code, with the learned potential PET-MAD choosing the steps, 12 runs (122 to 126 atoms): 31 to 260 s each on 16 vCPUs (AMD EPYC, AMD EPYC 9755, Intel Xeon).", "r²SCAN+rVV10 single point in our DFT code, with a search for lower electronic states, 12 runs (122 to 126 atoms): 44 to 152 s each on 16 vCPUs (AMD EPYC, AMD EPYC 9755, Intel Xeon).", "search for low forms with the learned potential PET-MAD and D3(BJ), 9 runs (122 to 126 atoms): 956 to 4,270 s each on 16 vCPUs (AMD EPYC, Intel Xeon).", "search for low forms with the learned potential PET-MAD and D3(BJ) (126 atoms): 1,660 s on 32 vCPUs (Intel Xeon).", "rev-vdW-DF2 single point in our DFT code, with a search for lower electronic states, 5 runs (122 to 126 atoms): 33 to 91 s each on 16 vCPUs (AMD EPYC, AMD EPYC 9755, Intel Xeon).", "RPBE single point in our DFT code, with a search for lower electronic states, 5 runs (122 to 126 atoms): 27 to 58 s each on 16 vCPUs (AMD EPYC, AMD EPYC 9755).", "HSE06-D3(BJ) single point in our DFT code, with a search for lower electronic states, 3 runs (122 to 126 atoms): 11 to 13 s each on one H200.", "ωB97M-V single point in our DFT code, with a search for lower electronic states, 3 runs (122 to 126 atoms): 25 to 26 s each on one H200.", "HSE06-D3(BJ) single point in our DFT code, with a search for lower electronic states, 2 runs (126 atoms): 17 to 22 s each on one H100.", "ωB97M-V single point in our DFT code, with a search for lower electronic states, 2 runs (126 atoms): 24 to 28 s each on one H100.", "search for a molecule's low forms with the learned potential OrbMol-v2, 7 runs (2 to 7 atoms): 9 to 21 s each on 8 vCPUs (AMD EPYC).", "r²SCAN+rVV10 relaxation of a molecule in our DFT code, with the learned potential OrbMol-v2 choosing the steps, 7 runs (2 to 8 atoms): 12 to 28 s each on 16 vCPUs (AMD EPYC).", "r²SCAN+rVV10 single point of a molecule in our DFT code, with a search for lower electronic states, 6 runs (2 to 5 atoms): 29 to 56 s each on 8 vCPUs (AMD EPYC).", "rev-vdW-DF2 single point of a molecule in our DFT code, with a search for lower electronic states, 6 runs (2 to 5 atoms): 18 to 25 s each on 8 vCPUs (AMD EPYC).", "RPBE single point of a molecule in our DFT code, with a search for lower electronic states, 6 runs (2 to 5 atoms): 9 to 13 s each on 8 vCPUs (AMD EPYC).", "HSE06-D3(BJ) single point of a molecule in our DFT code, with a search for lower electronic states, 3 runs (2 to 4 atoms): 19 to 23 s each on 8 vCPUs (AMD EPYC).", "ωB97M-V single point of a molecule in our DFT code, with a search for lower electronic states, 3 runs (2 to 4 atoms): 63 to 90 s each on 8 vCPUs (AMD EPYC).", "HSE06-D3(BJ) single point of a molecule in our DFT code, with a search for lower electronic states (4 atoms): 15 s on one H100.", "ωB97M-V single point of a molecule in our DFT code, with a search for lower electronic states, 4 runs (4 to 8 atoms): 18 to 21 s each on one H200.", "r²SCAN+rVV10 single point of a molecule in our DFT code, with a search for lower electronic states (8 atoms): 33 s on 16 vCPUs (AMD EPYC).", "rev-vdW-DF2 single point of a molecule in our DFT code, with a search for lower electronic states (8 atoms): 19 s on 16 vCPUs (AMD EPYC).", "RPBE single point of a molecule in our DFT code, with a search for lower electronic states (8 atoms): 15 s on 16 vCPUs (AMD EPYC).", "HSE06-D3(BJ) single point of a molecule in our DFT code, with a search for lower electronic states, 3 runs (5 to 8 atoms): 11 to 17 s each on one H200."]}